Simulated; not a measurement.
{"formula": "LiSrLa7Co2O16", "space_group": "P1", "property": "relaxed structure and formation energy", "method": {"name": "r²SCAN+U (U = 2.3 eV on Co)", "program": "dft", "known_error": "On oxides and halides with a U in our tests, it missed measured formation enthalpies by 0.03 eV per atom and volumes by 1% on average. Its competing phases and elements may have used any of our builds. Put on one zero, their energies agreed within 0.13 meV per atom in nine of ten, but about one magnetic run in fifty ended in another state."}, "notes": ["The hull is built from a list of measured and predicted phases of these elements, in the same method. Most of those were relaxed by a learned potential and then loosely by DFT, which in a few left the potential's cell as it was.", "The energies of the metals with a U, and of O₂, F₂ and Cl₂, each have a shift that is fitted to measured formation enthalpies.", "A label such as La1 counts that element's sites, in the structure's order.", "Our list of phases has no other structure of this formula, so none was compared.", "In our tests on oxides, the gap in r²SCAN with a U missed measured ones by 0.5 eV on average, and was about as often too wide as too narrow.", "r²SCAN+U can choose the wrong magnetic order, or give one to a crystal that really has none."], "caution": "Some of these results are doubtful; see the notes after them.", "structure": {"cell": {"a": 6.879, "b": 7.55, "c": 7.552, "alpha": 90.71, "beta": 105.67, "gamma": 105.75}, "sites": [["Li", "1a", -0.0162, -0.0041, -0.0039], ["Sr", "1a", 0.7276, 0.1781, 0.6867], ["La", "1a", 0.2678, 0.3265, 0.8054], ["La", "1a", 0.2715, 0.3221, 0.3221], ["La", "1a", 0.2783, 0.8232, 0.3175], ["La", "1a", 0.2843, 0.8153, 0.8188], ["La", "1a", 0.7308, 0.1885, 0.1928], ["La", "1a", 0.7307, 0.6762, 0.1877], ["La", "1a", 0.7407, 0.6742, 0.6784], ["Co", "1a", 0.0053, 0.9992, 0.5035], ["Co", "1a", 0.0059, 0.4999, 0.0026], ["O", "1a", 0.0112, 0.5083, 0.2449], ["O", "1a", 0.0002, 0.9964, 0.2587], ["O", "1a", 0.0139, 0.7605, 0.498], ["O", "1a", 0, 0.2388, 0.5035], ["O", "1a", 0.0125, 0.2593, 0.0046], ["O", "1a", 0.0046, 0.7428, 0.004], ["O", "1a", 0.0146, 0.0009, 0.748], ["O", "1a", 0.0057, 0.4985, 0.7618], ["O", "1a", 0.3197, 0.0821, 0.5777], ["O", "1a", 0.3237, 0.5839, 0.078], ["O", "1a", 0.3702, 0.0724, 0.1155], ["O", "1a", 0.3826, 0.5763, 0.6129], ["O", "1a", 0.6267, 0.4286, 0.3828], ["O", "1a", 0.6453, 0.907, 0.918], ["O", "1a", 0.6826, 0.9099, 0.4237], ["O", "1a", 0.6851, 0.4192, 0.9304]], "relaxed_in": "r²SCAN+U (U = 2.3 eV on Co)", "before_relaxation": {"source": "a calculated one from the Materials Project", "space_group": "P1", "cell": {"a": 6.893, "b": 7.571, "c": 7.573, "alpha": 90.3, "beta": 105.83, "gamma": 105.84}, "sites": [["Li", "1a", 0, 0, 0], ["Sr", "1a", 0.7269, 0.1849, 0.6791], ["La", "1a", 0.2659, 0.3211, 0.8104], ["La", "1a", 0.2729, 0.3219, 0.3218], ["La", "1a", 0.2768, 0.8139, 0.3258], ["La", "1a", 0.285, 0.8165, 0.8192], ["La", "1a", 0.7282, 0.1866, 0.1891], ["La", "1a", 0.7308, 0.677, 0.1877], ["La", "1a", 0.7398, 0.6776, 0.6801], ["Co", "1a", 0.006, 1, 0.5019], ["Co", "1a", 0.0068, 0.5014, 0.003], ["O", "1a", 0.0063, 0.5058, 0.2451], ["O", "1a", 0.0055, 0.9962, 0.2586], ["O", "1a", 0.0073, 0.7579, 0.4975], ["O", "1a", 0.0076, 0.2422, 0.5034], ["O", "1a", 0.0093, 0.259, 0.0033], ["O", "1a", 0.0093, 0.7451, 0.0071], ["O", "1a", 0.01, 0.0009, 0.746], ["O", "1a", 0.0123, 0.5017, 0.7626], ["O", "1a", 0.3207, 0.0779, 0.5801], ["O", "1a", 0.3269, 0.5819, 0.0834], ["O", "1a", 0.3685, 0.089, 0.0945], ["O", "1a", 0.3826, 0.5962, 0.5955], ["O", "1a", 0.6273, 0.4184, 0.3933], ["O", "1a", 0.643, 0.8991, 0.923], ["O", "1a", 0.6777, 0.9139, 0.4155], ["O", "1a", 0.6806, 0.424, 0.9255]]}}, "values": {"formation_energy_eV_per_atom": -3.055, "energy_above_hull_meV_per_atom": 22, "band_gap_eV": 1.53, "density_g_per_cm3": 6.61, "volume_Å3_per_atom": 13.4, "magnetic_order": "ferrimagnetic", "kind_of_order_is_decided_in_this_method": true, "net_moment_μB_per_formula_unit": 0.0, "dimensions_of_bonding": 3, "is_polar": true, "nearest_neighbours_Å": {"Co–O": 1.82, "Li–O": 1.94, "La–O": 2.27, "Sr–O": 2.57}, "neighbours": {"Li": "6 O (5 at 1.94 to 2.15 and 1 at 2.46 Å) [LiO₆ octahedron, uneven bonds, angles 82 to 97°]", "Sr": "9 O at 2.57 to 3.05 Å", "La1": "9 O (8 at 2.45 to 2.69 and 1 at 3.10 Å)", "La2, La3, La4, La5 and La7": "9 O at 2.27 to 2.99 Å", "La6": "9 O at 2.47 to 2.74 Å", "Co1 and Co2": "6 O at 1.82 to 2.05 Å [CoO₆ octahedron, uneven bonds]", "O1 and O3": "1 Co at 1.82 Å and 4 La at 2.51 to 2.60 Å", "O2 and O6": "1 Co at 1.84 Å, 1 Li at 1.95 to 1.96 Å and 4 La at 2.54 to 2.62 Å", "O4 and O8": "1 Co at 1.82 Å, 3 La at 2.45 to 2.57 Å and 1 Sr at 2.57 to 2.59 Å", "O5 and O7": "1 Co at 1.83 Å, 1 Li at 1.94 Å, 3 La at 2.52 to 2.65 Å and 1 Sr at 2.60 to 2.62 Å", "O9, O15 and O16": "1 Co at 2.00 to 2.05 Å, 1 Sr at 2.59 to 2.71 Å and 4 La at 2.57 to 2.76 Å", "O10": "1 Co at 2.02 Å and 5 La at 2.59 to 2.74 Å", "O11": "5 La at 2.30 to 3.10 Å and 1 Li at 2.46 Å", "O12": "5 La at 2.28 to 2.99 Å", "O13": "4 La at 2.27 to 2.68 Å and 1 Sr at 3.05 Å", "O14": "1 Li at 2.15 Å, 4 La (1 at 2.29 and 3 at 2.74 to 2.83 Å) and 1 Sr at 2.75 Å"}, "shortest_distances_of_other_pairs_Å": {"Li–Sr": 3.1, "La–Co": 3.13, "Li–La": 3.15, "Sr–Co": 3.18, "Sr–La": 3.43, "La–La": 3.43, "Li–Co": 3.76}, "lowest_mixture_of_other_formulas": [{"formula": "LiLa4CoO8", "space_group": "Cmmm", "share_of_atoms": 0.518, "formation_energy_eV_per_atom": -3.184, "structure_is_from": "the Materials Project"}, {"formula": "SrLaCoO4", "space_group": "C2/m", "share_of_atoms": 0.259, "formation_energy_eV_per_atom": -2.724, "structure_is_from": "our own calculations"}, {"formula": "La2O2(O2)", "space_group": "C2/m", "share_of_atoms": 0.222, "formation_energy_eV_per_atom": -3.24, "structure_is_by_analogy": true}], "energy_above_that_mixture_meV_per_atom": 22}, "notes_on_the_results": {"notes": ["DFT reaches this structure both by itself and after a learned potential has taken the relaxation's first steps. No distortion of lower symmetry was looked for, except any that an order of spins or orbitals brings, so the crystal may be unstable against one.", "The lowest orders that were compared lie within 1 meV per magnetic atom of each other, so in this method the crystal would order only below about 10 K, if at all, unless other pairs of spins couple more strongly.", "Through its 6 O, Li shares faces with 1 Sr and 7 La, and corners with 2 La and 4 Co. Through its 9 O, Sr shares faces with 1 Li, 5 La and 2 Co, edges with 4 La, and corners with 8 La and 1 Co. Through its 9 O, each La shares faces with 1 Li, 0 to 2 Sr, 3 to 5 La and 2 Co, edges with 0 to 1 Sr and 3 to 4 La, and corners with 0 to 1 Li, 0 to 4 Sr, 4 to 8 La and 0 to 1 Co. Through its 6 O, Co1 shares faces with 1 Sr and 7 La, and corners with 2 Li, 1 Sr and 1 La. Through its 6 O, Co2 shares faces with 1 Sr and 7 La, and corners with 2 Li and 2 La.", "The formation energy is relative to bcc Li, fcc Sr (ferromagnetic in r²SCAN, unlike the real metal; the moments lower that metal by about 8 meV per Sr atom), double hcp La, Co's fitted energy and O₂'s fitted energy.", "Its opposed Co moments are equal, as in an antiferromagnet, and it counts as ferrimagnetic only because no symmetry relates their sites.", "Occupations of the d shells' natural orbitals, out of 1 for each spin, with U = 2.3 eV on Co: Co1, majority 1.00, 0.99 × 2, 0.56, 0.52 and minority 0.99 × 2, 0.52, 0.33, 0.22; Co2, majority 1.00, 0.99 × 2, 0.56, 0.52 and minority 0.99 × 2, 0.52, 0.33, 0.22.", "The electrons with a U may settle in several states, and this is the lowest that a search found in this cell.", "Whether the band gap is direct is left open, since the calculated cell is nearly 2 copies of a smaller one, whose bands it folds together."]}, "run_times": {"relaxation_and_ground_state": ["The learned potential PET-OMat, first guess at the structure, which DFT may not use (27 atoms): 9 s on 4 vCPUs (Intel Xeon).", "r²SCAN+U single point, 53 runs: from 13 s (27 atoms, 18 k-points, spin-polarised, light settings) to 4.0 min (27 atoms, 144 k-points, spin-polarised) on 16 vCPUs, summing to 68 min.", "r²SCAN+U search for the lowest filling of the orbitals, 4 runs (27 atoms, spin-polarised, light settings): from 61 s (12 k-points) to 25 min (8 k-points) on 4 vCPUs (Intel Xeon), summing to 62 min.", "r²SCAN+U relaxation, 4 runs (27 atoms, spin-polarised): from 36 s (18 k-points, 6 steps) to 2.8 min (48 k-points, 8 steps) on 16 vCPUs (Intel Xeon), summing to 7.3 min.", "r²SCAN+U single point with band energies, 3 runs (27 atoms, 144 k-points, spin-polarised): from 2.5 min (bands at 15 k-points) to 3.6 min (bands at 126 k-points) on 16 vCPUs (Intel Xeon), summing to 9.2 min.", "Together these used 27 vCPU-hours."]}}